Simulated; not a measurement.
{"formula": "Pb4Ga4GeS12", "space_group": "P-42_1c", "property": "the gap in a hybrid made for molecules, with unscreened exchange at long range", "method": {"name": "a long-range corrected hybrid, starting from the crystal as relaxed in r²SCAN", "program": "dft", "settings": {"hybrid": "LC-wPBE"}, "run_in": "LC-ωPBE", "as_run": ["The DFT code calculated the crystal as relaxed in r²SCAN, with no atom moved, in LC-ωPBE, which has no exact exchange at short range and 100% at long range, on PBE."], "in_general": "CAM-B3LYP (Yanai et al., 2004) and LC-ωPBE (Vydrov and Scuseria, 2006) lack a crystal's screening. Spin–orbit coupling and zero-point motion are left out. Allowing for those, in our tests CAM-B3LYP's gaps were 1 to 3 eV too wide in semiconductors and main-group oxides, and LC-ωPBE's 4 to 5, reaching 5 and 7 with partly filled d shells. CAM-B3LYP was within about 1 eV in alkali halides and alkaline-earth fluorides. The DFT code gives the levels and the moments. Our own scripts find the band edges, taking levels between the k-mesh's points from a like hybrid of shorter range.", "caveats": ["Spin–orbit coupling, which is left out, may narrow this gap. In our tests on 186 insulators with lead, pooled over methods from PBE and r²SCAN to hybrids and G₀W₀, it took 0.3 eV off the gap in the median, and up to 1.4."]}, "notes": ["The DFT code calculated the crystal as relaxed in r²SCAN, with no atom moved, in LC-ωPBE, which has no exact exchange at short range and 100% at long range, on PBE."], "values": {"band_gap_by_LC-ωPBE_in_eV": 7.69}, "structure": {"cell": {"a": 12.782, "c": 6.21}, "sites": [["Pb", "8e", 0.0079, 0.3166, 0.4057], ["Ga", "8e", 0.148, 0.764, 0.957], ["Ge", "2a", 0, 0, 0], ["S", "8e", 0.019, 0.6406, 0.9652], ["S", "8e", 0.0923, 0.0966, 0.2294], ["S", "8e", 0.1898, 0.7943, 0.3092]], "relaxed_in": "r²SCAN", "starting_structure": "a measured one from the Crystallography Open Database"}, "notes_on_the_results": {"notes": ["Band gap (LC-ωPBE): 7.69 eV, indirect, from Γ to A. The least direct gap is 7.83 eV, at A. Spin–orbit coupling, which is left out, may narrow this gap. In our tests on 186 insulators with lead, pooled over methods from PBE and r²SCAN to hybrids and G₀W₀, it took 0.3 eV off the gap in the median, and up to 1.4. r²SCAN's own gap is 2.68 eV, from M to A, and its least direct gap is 2.80 eV."]}, "run_times": {"this_calculation": ["LC-ωPBE single point (42 atoms, 6 k-points): 3.0 min on 32 vCPUs (AMD EPYC).", "The DFT code, double-range-separated hybrid single point with band energies (42 atoms, 6 k-points, bands at 4 k-points): 4.2 min on 32 vCPUs (AMD EPYC).", "Together these used 3.8 vCPU-hours."]}}